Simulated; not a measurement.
{"formula": "PuSi", "space_group": "Pnma", "property": "surface energy and work function", "of": {"face": "(2 1 0)", "termination": "Si, with Pu at 0.23 Å beneath it as cut"}, "method": {"name": "r²SCAN on a slab", "program": "dft", "known_error": "In our r²SCAN tests on four faces of Fe and Ni, work functions were 0.25 to 1.0 eV too low, and Fe's mean surface energy matched measurement; other magnets' are untested."}, "notes": ["The slab was started in the crystal's magnetic order, and no other was tried at the face.", "Its f electrons can settle in other orbitals than the crystal's, which isn't checked directly. In our tests that moved a metal's surface energy by about 0.1 J/m², and made an oxide's far too high.", "The surface stress is rough: in our test on one face of a metal, it went from 0.8 to 1.9 N/m with the mesh and the thickness.", "The moments are sizes, for each element's outermost atoms, however deep those lie. Each is within a sphere whose radius is about 0.4 of its atom's shortest bond, so a change in that bond at the face changes the value by that alone.", "The cut breaks 18.6 Pu–Si (3.01 to 3.14 Å), 9.3 Pu–Pu (3.66 to 3.67 Å) and 3.1 Si–Si (2.42 Å) bonds per nm², for the two new faces together.", "The slab is bare and stoichiometric. A learned potential (PET-OMat) chose its cut and starting positions, from which r²SCAN relaxed it. A reconstruction may have been missed, and no other thickness was tried.", "The values leave out spin–orbit coupling.", "The remaining notes are on the crystal's structure and ground state.", "A partly filled 5f shell has several states in r²SCAN, and a calculation can end in one that is up to 0.1 eV per atom above the lowest, with another gap and another ranking of the magnetic orders. In our tests, r²SCAN's volumes for metals with moments on plutonium ran from 6% too small to 10% too large.", "The ground state's moments on plutonium are the spins alone, without the orbital moments that spin–orbit coupling brings. The real moments on plutonium, and their order, may be quite different, and in many such metals they vanish.", "DFT can miss strong correlation in the 5f bands of plutonium, so the real states at the Fermi level may be quite different.", "r²SCAN can give a metal moments that are too large, or that the real one lacks, and can choose the wrong order."], "caution": "The crystal's structure or ground state is in some doubt; see the notes after the results.", "structure": {"cell": {"a": 8.057, "b": 3.839, "c": 5.796}, "sites": [["Pu", "4c", 0.1775, 0.25, 0.1059], ["Si", "4c", 0.0316, 0.25, 0.6186]], "relaxed_in": "r²SCAN", "starting_structure": "a measured one from the Crystallography Open Database", "slab": {"atoms": 32, "thickness_A": 11.1, "surface_cell": {"a": 5.8, "b": 11.13, "gamma": 90.0}}}, "values": {"surface_energy_J_per_m2": 1.16, "work_function_eV": 3.5, "tensile_surface_stress_averaged_over_directions_N_per_m": 0.9, "outer_atoms_move_out_from_slab_middle_A": {"Si": -0.07}, "moment_within_spheres_of_topmost_atoms_μB": {"Pu": 5.12}, "their_moment_within_spheres_in_the_crystal_μB": {"Pu": 5.08}}, "ground_state": {"method": "r²SCAN", "program": "dft", "energy_above_hull_meV_per_atom": 0, "magnetic_order": "ferromagnetic"}, "notes_on_the_results": {"notes": ["The remaining notes are on the crystal's structure and ground state.", "Spin–orbit coupling takes the ground state's density of states at the Fermi level from 0.40 to 0.75 per eV per atom. So large a change may come from a sharp peak, and is then unreliable."]}, "run_times": {"this_property": ["The learned potential PET-OMat, first guess at the structure, which DFT may not use (8 atoms): 11 s on 4 vCPUs (Intel Xeon).", "The learned potential PET-OMat, screening and relaxations of candidate slabs, 3 runs (at most 96 atoms): from 24 s (1 face) to 2.4 min (13 faces) on 16 vCPUs (AMD EPYC), summing to 3.2 min.", "r²SCAN relaxation in a fixed cell, 3 runs (spin-polarised, cell with vacuum): from 9.8 min (16 atoms, 50 k-points, 6 steps) to 30 min (32 atoms, 28 k-points, 6 steps) on 16 vCPUs (AMD EPYC), summing to 54 min.", "r²SCAN single point, with its SCF unconverged (32 atoms, 50 k-points, spin-polarised, cell with vacuum): 15 min on 16 vCPUs (AMD EPYC).", "r²SCAN single point (32 atoms, 50 k-points, spin-polarised, cell with vacuum): 27 min on 32 vCPUs (AMD EPYC).", "r²SCAN single point, 5 runs (spin-polarised): from 69 s (8 atoms, 1,350 k-points) to 42 min (16 atoms, 150 k-points, cell with vacuum) on 16 vCPUs, summing to 57 min.", "Together these used 49 vCPU-hours.", "These runs were for 3 cuts of its faces together."]}}